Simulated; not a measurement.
{"formula": "C11H11AgN2O3S", "space_group": "P-1", "property": "refractive index and optical absorption", "method": {"name": "r²SCAN+rVV10 by independent particles, moved to HSE06's gap, without excitons, local fields, phonons or spin–orbit coupling", "program": "dft", "known_error": "In our tests on 54 crystals with direct gaps over 1.2 eV, it missed the refractive index measured below the gap by 3% on average, while Abbe numbers were about a quarter too high, and absorption near the edge was often only half the measured."}, "notes": ["Local fields would lower the index and the absorption most for light polarised perpendicular to its chains.", "The onsets share the error of HSE06's gap. In our tests on 80 compounds of Cu or Ag, HSE06 missed the measured gap by 0.35 eV on average, and was usually too narrow.", "The remaining notes are on the crystal's structure and ground state.", "r²SCAN+rVV10 puts Cu's and Ag's filled d levels too high, so such a compound's gap is typically 0.6 to 1.1 eV too narrow, and can close."], "caution": "Some of these results are doubtful; see the notes after them.", "structure": {"cell": {"a": 7.074, "b": 7.975, "c": 11.399, "alpha": 82.15, "beta": 75.5, "gamma": 64.84}, "sites": [["Ag", "2i", 0.0227, 0.1187, 0.3788], ["C", "2i", 0.0065, 0.5998, 0.828], ["C", "2i", 0.0292, 0.5128, 0.2388], ["C", "2i", 0.1131, 0.1713, 0.0097], ["C", "2i", 0.1561, 0.2909, 0.0807], ["C", "2i", 0.2306, 0.516, 0.2163], ["C", "2i", 0.2985, 0.9768, 0.7027], ["C", "2i", 0.3565, 0.2962, 0.0591], ["C", "2i", 0.3412, 0.2356, 0.4445], ["C", "2i", 0.3945, 0.407, 0.1268], ["C", "2i", 0.4658, 0.7564, 0.5582], ["C", "2i", 0.4911, 0.9856, 0.6995], ["O", "2i", 0.1319, 0.6861, 0.4155], ["O", "2i", 0.2102, 0.8461, 0.2237], ["O", "2i", 0.4997, 0.5897, 0.2979], ["N", "2i", 0.2857, 0.8653, 0.6302], ["N", "2i", 0.3298, 0.1182, 0.3761], ["H", "2i", 0.0355, 0.7517, 1.0221], ["H", "2i", 0.1003, 0.4025, 0.6921], ["H", "2i", 0.2434, 0.1178, 0.9313], ["H", "2i", 0.1659, 0.5965, 0.8109], ["H", "2i", 0.1505, 0.0622, 0.7614], ["H", "2i", 0.0997, 0.0525, 0.0657], ["H", "2i", 0.1936, 0.3218, 0.5028], ["H", "2i", 0.4845, 0.2148, -0.0125], ["H", "2i", 0.4553, 0.6663, 0.4994], ["H", "2i", 0.4495, 0.5893, 0.8908], ["H", "2i", 0.5036, 0.0794, 0.7547], ["S", "2i", 0.2733, 0.6701, 0.2949]], "relaxed_in": "r²SCAN+rVV10", "starting_structure": "a measured one from the Crystallography Open Database"}, "values": {"refractive_index_at_long_wavelengths": 1.8, "electronic_permittivity": 3.24, "refractive_index_at_589_nm": 1.85, "refractive_index_at_589_nm_by_polarisation": {"at 48° from c": 1.66, "at 51° from a": 1.92, "at 40° from b": 1.96}, "birefringence_at_long_wavelengths": 0.285, "birefringence_at_589_nm": 0.302, "abbe_number": null, "onset_of_direct_absorption_at_1_per_μm_eV": 2.64, "onset_above_band_gap_eV": 0.05, "onset_of_direct_absorption_at_10_per_μm_eV": 4.76, "direct_absorption_at_589_nm_per_μm": 0, "efficiency_of_an_ideal_solar_cell_0.5_μm_thick_by_direct_absorption_percent": 5.6}, "ground_state": {"method": "r²SCAN+rVV10", "program": "dft", "energy_above_hull_meV_per_atom": 245, "magnetic_order": "none"}, "notes_on_the_results": {"notes": ["Every transition is moved up by 1.12 eV, which makes the least direct gap 2.59 eV, as in HSE06. That is also its band gap.", "The transition across r²SCAN+rVV10's least direct gap, at Γ, is weak: its Kane energy 2|p|²/m is 0.07 eV, as a mean over polarisations. The first transition at that point whose mean Kane energy is 1 eV or more lies 2.19 eV higher.", "Some polarisation reaches 1 per μm at 2.60 eV, but from 3.17 to 3.74 eV none does, and only at 4.20 eV do they all. The first polarisation lies at 40° from c and the last nearly perpendicular to the ac plane, 56° apart. In between, the strongest absorption falls back to 0.45 per μm, at 3.38 eV.", "Up to 10 eV, the mean ε₂, smoothed, has peaks of 4.4 at 6.0 eV, 1.8 at 7.8 eV and 1.6 at 9.0 eV.", "The mean index rises by 0.0583 from 656 to 486 nm, for an Abbe number of 14.6, which doesn't count, since the crystal absorbs at or near those wavelengths.", "Sunlight (AM1.5G) offers 5.1 mA/cm² above the band gap of 2.59 eV, of which a film 500 nm thick on a mirror, with no reflection at its front, absorbs 2.7. With only the radiative loss of a perfect absorber with that gap, a film's efficiency would be 5.6%.", "A weaker band lies below the main absorption, and the onset at 1 per μm may be either's.", "The remaining notes are on the crystal's structure and ground state.", "Its volume ends 7% smaller than in the measured structure from which it began. The calculation leaves out thermal and zero-point expansion."]}, "run_times": {"this_property": ["HSE06 single point with band energies (58 atoms, 24 k-points, bands at 4 k-points): 56 s on 32 vCPUs (AMD EPYC).", "r²SCAN+rVV10 single point with independent-particle optics, 2 runs (58 atoms, 32 k-points): 39 s (1 k-point for the optics, 69 empty bands) and 18 min (138 empty bands) on 16 vCPUs (AMD EPYC).", "Together these used 5.4 vCPU-hours."]}}